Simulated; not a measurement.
{"formula": "C12H24MgO2", "space_group": "P-1", "property": "surface energy and band edges", "of": {"face": "(0 0 1)", "terminations": ["H2C, with 3 H at 0.29 Å beneath it as cut", "H, with H at 0.82 Å, H2C at 1.17 Å, 3 H at 1.46 Å, C at 1.57 Å, H at 1.68 Å, H2C at 1.85 Å, H at 2.00 Å, C at 2.22 Å, H2C at 2.37 Å, C at 2.51 Å, O at 3.10 Å, MgO at 3.46 Å, HC at 3.80 Å, H2C2 at 4.00 Å and 2 H at 4.49 Å beneath it as cut"]}, "method": {"name": "r²SCAN+rVV10 on a slab, with HSE06 for the band edges that are marked so", "program": "dft", "known_error": "In our tests on ten faces, ionisation energies were on average 0.4 eV off in HSE06 and 0.8 in r²SCAN, and up to 1.1 and 1.7 too low (MgO), and seven faces' affinities 0.3 and 0.4 eV off on average, and up to 0.9 and 1.2; the surface energy is untested."}, "notes": ["Layers, chains or molecules can stay where the learned potential left them, with forces under the limit, so the outer atoms' moves are unsure.", "The cut breaks 1.9 C–C (1.54 Å) and 1.9 H–C (1.10 Å) bonds per nm², for the two new faces together.", "The slab's two sides differ, so its energy and stress are their means, and any pair of numbers is in the order of the terminations.", "The slab is bare and stoichiometric. A learned potential (PET-OMat) chose its cut and starting positions, from which r²SCAN+rVV10 relaxed it, with its middle held. A reconstruction may have been missed.", "The remaining notes are on the crystal's structure and ground state.", "The gap in r²SCAN+rVV10 is typically 20 to 30% too narrow, by our tests."], "caution": "Some of these results are doubtful; see the notes after them.", "values": {"mean_surface_energy_J_per_m2": 0.21, "ionisation_energy_eV": [3.91, 4.02], "electron_affinity_eV": [0.16, 0.27], "ionisation_energy_hse06_eV": [4.39, 4.5], "electron_affinity_hse06_eV": [-0.28, -0.17], "mean_tensile_surface_stress_averaged_over_directions_N_per_m": 0.0, "outer_atoms_move_out_from_slab_middle_A": [{"C": -0.42, "H": {"least": -1.19, "greatest": 0.07}}, {"H": -0.48}]}, "structure": {"cell": {"a": 7.225, "b": 7.734, "c": 11.6, "alpha": 86.19, "beta": 81.33, "gamma": 70.58}, "sites": [["Mg", "2i", 0.2162, 0.1607, 0.2326], ["H", "2i", 0.052, 0.571, 0.1449], ["H", "2i", -0.076, 0.9592, 0.3618], ["H", "2i", 0.0675, 0.3548, 0.6235], ["H", "2i", 0.0623, 0.9235, 0.0776], ["H", "2i", 0.1451, 0.2264, 0.8133], ["H", "2i", 0.137, 0.6109, 0.569], ["H", "2i", 0.136, 0.7007, 0.9055], ["H", "2i", 0.1895, 0.5609, 0.3261], ["H", "2i", 0.1811, 0.1942, 0.4641], ["H", "2i", 0.1737, 0.3251, 0.0128], ["H", "2i", 0.2825, 0.7506, 0.5903], ["H", "2i", 0.2661, 0.8257, 0.8092], ["H", "2i", 0.1581, 0.8535, 0.4112], ["H", "2i", 0.282, 0.7369, 0.0934], ["H", "2i", 0.3619, 0.2895, 0.4062], ["H", "2i", 0.312, -0.0024, 0.9578], ["H", "2i", 0.3921, 0.4189, 0.8553], ["H", "2i", 0.3497, 0.3541, 0.6696], ["H", "2i", 0.3975, 0.3182, 0.0541], ["H", "2i", 0.3883, 1.029, 0.6233], ["H", "2i", 0.4704, 0.1106, 0.8866], ["H", "2i", 0.5268, 0.4576, 0.6101], ["H", "2i", 0.4303, 0.8762, 0.4336], ["H", "2i", 0.537, 0.5577, 0.7982], ["C", "2i", 0.0118, 0.6999, 0.1906], ["C", "2i", 0.052, 0.6728, 0.3174], ["C", "2i", 0.0703, 0.8555, 0.3423], ["C", "2i", 0.1371, 0.8173, 0.1377], ["C", "2i", 0.2239, 0.6425, 0.6286], ["C", "2i", 0.222, 0.7021, 0.8199], ["C", "2i", 0.3144, 0.1696, 0.3986], ["C", "2i", 0.3005, 0.2341, 0.0534], ["C", "2i", 0.4007, 0.5289, 0.7931], ["C", "2i", 0.3881, 0.479, 0.6686], ["C", "2i", 0.4127, 0.07, 0.9746], ["C", "2i", 0.4736, -0.0013, 0.4383], ["O", "2i", 0.0932, 0.7092, 0.7345], ["O", "2i", 0.1719, 0.9066, 0.235]], "relaxed_in": "r²SCAN+rVV10", "starting_structure": "a measured one from the Crystallography Open Database", "slab": {"atoms": 156, "thickness_A": 22.9, "surface_cell": {"a": 7.23, "b": 7.73, "gamma": 70.6}}}, "ground_state": {"method": "r²SCAN+rVV10", "program": "dft", "energy_above_hull_meV_per_atom": 224, "magnetic_order": "none"}, "notes_on_the_results": {"notes": ["Relaxing forms new H–C bonds of 1.10 Å in place of severed ones.", "It moves H atoms by up to 2.1 Å, so the values are of a face that has rearranged, and may no longer end as it was cut.", "Another cut of this face gives 0.58 J/m².", "The remaining notes are on the crystal's structure and ground state.", "The crystal's relaxation moved far from the starting structure.", "Its volume ends 8% smaller than in the measured structure from which it began. The calculation leaves out thermal and zero-point expansion."]}, "run_times": {"this_property": ["The learned potential PET-OMat, first guess at the structure, which DFT may not use (78 atoms): 47 s on 4 vCPUs (Intel Xeon).", "The learned potential PET-OMat, screening and relaxations of candidate slabs, 5 runs: from 9 s (at most 128 atoms) to 33 min (at most 200 atoms, 8 faces) on 16 vCPUs (Intel Xeon), summing to 58 min.", "r²SCAN+rVV10 relaxation in a fixed cell, 10 runs (cell with vacuum): from 18 s (78 atoms, 25 k-points, 2 steps) to 5.6 min (234 atoms, 15 k-points, 14 steps) on 16 vCPUs, summing to 18 min.", "r²SCAN+rVV10 single point, 17 runs: from 7 s (78 atoms, 9 k-points, cell with vacuum) to 11 min (234 atoms, 35 k-points, cell with vacuum) on 16 vCPUs, summing to 35 min.", "r²SCAN+rVV10 single point with band energies, 4 runs: from 4 s (78 atoms, 12 k-points, bands at 1 k-point) to 2.2 min (234 atoms, 6 k-points, bands at 17 k-points, cell with vacuum) on 16 vCPUs, summing to 4.4 min.", "HSE06 single point with band energies (78 atoms, 12 k-points, bands at 3 k-points): 36 s on 32 vCPUs (Intel Xeon).", "HSE06 single point, 4 runs (cell with vacuum): from 25 s (78 atoms, 4 k-points) to 8.1 min (156 atoms, 6 k-points) on 16 vCPUs, summing to 11 min.", "Together these used 34 vCPU-hours.", "These runs were for 4 cuts of its faces together."]}}